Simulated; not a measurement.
{"defect": "O in place of N", "place": "in the electrode's outer plane at interface 1", "stack": "amorphous Ta₂O₅ between TiN(001) electrodes with 5.2 more O per nm²", "series": ["The electrode's outermost N site at interface 1, in a stack of amorphous Ta₂O₅ between TiN(001) electrodes with 5.2 more O per nm², by what takes it", "O in place of N, in a stack of amorphous Ta₂O₅ between TiN(001) electrodes with 5.2 more O per nm², by its depth"], "model": "The clean cell has 282 atoms and an area of 116 Å², with sides of 10.8 and 10.8 Å. It repeats the electrode and the oxide with no vacuum, so it's a shorted capacitor with two interfaces, whose outer planes of metal are 21.3 Å apart. The electrode is 5 atomic planes of rock-salt TiN(001). It has r²SCAN's lattice. The oxide has 6 O atoms beyond its formula for each interface. So thin a glass lies partly in layers along the electrodes. The learned potential PET-MAD melted the oxide and cooled it over 19 ps to its bulk's density, with springs that kept the electrode whole and the layers from mixing. r²SCAN took the lowest of 3 such stacks, tried 28 local disturbances on it (none of the last round lowered it by over 0.06 eV), and relaxed its atoms and period. It is one model, and a real interface has many structures. A barrier comes from a straight line through the oxide's inner potentials, extended towards the metal, though in a glass they can bend. ", "method": "Plane-wave PAW DFT, with waves that fade out about a cutoff of 510 eV and end at 561, a shifted 2×2×1 k-mesh and 0.2 eV of Gaussian smearing, extrapolated to none. The meta-GGA r²SCAN relaxed all the atoms. The screened hybrid HSE06, the meta-GGA LAK and the GGA PBEsol are single points on its structures. Each functional's last run had a search for lower electronic states, and a free spin unless a note says otherwise. A hybrid gives the oxide the widest gap of these, and is the least suited to the metal. The learned potential PET-MAD relaxed 11 starts at this site. r²SCAN relaxed 1 of the resulting forms. Before r²SCAN's lowest form was chosen, another learned potential relaxed 64 distortions of the best so far, and r²SCAN relaxed 2 of the new forms that it gave. The lattice is the clean stack's. Every formation energy includes r²SCAN's step to a 4×4×1 mesh, which is +0.08 eV. The oxide's band edges are its bulk's in the same functional, lined up by the potential at its inner atoms. A glass's lie in the tails of its bands. The cell is neutral, so any charge on the defect comes from the electrodes, whose Fermi level sets it. Every value is for this cell's 8.6 × 10¹³ defects per cm², with no correction to a lone defect. Inside the oxide that density favours smaller charges, lowers a positive defect's levels and raises a negative one's. No value has vibrations or temperature.", "known_errors": "Against 10 measured barriers for electrons, in stacks with stoichiometric interfaces, HSE06 was 1.34 eV off on average (42% of their size), mostly too low. That failed our check, as it did no better between like cases than predicting no change. Against 8 measured barriers for electrons, in stacks with oxidised interfaces, HSE06 was 0.80 eV off on average (25% of their size), mostly too low. That failed our check, as it did no better between like cases than predicting no change. A defect's shift of the barrier had the measured sign in 9 of 9 cases in HSE06, as a median over sites, though 7 of those medians were under 0.1 eV. No formation energy or size of a shift was checked. Where this model's barriers differ from a real gate's, a defect inside the oxide can take another charge there, and its energy differs by about its charge times that. In r²SCAN, doubling the cell's area (at one k-point) lowered the formation energies of charged defects inside the oxide by 0.07 to 0.21 eV in HfO₂ (four cases, averaging 3.5% of their mean size) and by 0.4 to 0.5 eV in SiO₂ (three, 23%). It moved two in amorphous Al₂O₃ by −0.1 and +0.7 eV, the second of which had rebuilt the small cell's glass, and two at an interface by up to 0.06 eV. A harder search, from other random starts, agreed within 0.02 eV in 22 of 23 sampled cases, and lowered one O vacancy in a glass by 1.4 eV (23%). Both used only PET-MAD. Further starts from another learned potential lowered 5 of 50 cases by over 0.1 eV, by a median of 0.4 eV (19%) and up to 4.8, and the method says whether this case had those. No search annealed, so a lower form can still be missed, above all in a glass.", "conventions": "A formation energy exchanges atoms with O₂ molecules and N₂ molecules. Edges and peaks count from the Fermi level, and the near atoms' places from the defect, with z rising through the oxide from interface 1 to 2. The barrier runs from the Fermi level to the oxide's conduction edge. The bands' shift fades towards a far electrode because the two are shorted. The barrier's shift follows that of the bands back to the nearer interface, and a positive one raises the electrode's effective work function.", "the_site_in_the_clean_stack_in_r²SCAN": [{"atom": "N111", "bonds_angstrom": ["Ti 2.01", "Ti 2.14", "Ti 2.14", "Ti 2.15", "Ti 2.16"], "bader_charge": -1.65}], "formation_energy_eV": {"HSE06": -2.54, "LAK": -2.65, "r²SCAN": -2.61, "PBEsol": -2.55}, "electron_barrier_of_the_clean_interface_eV": {"HSE06": 1.35, "LAK": 1.17, "r²SCAN": 1.09, "PBEsol": 0.96}, "shift_of_that_barrier_eV": {"HSE06": 0.0, "LAK": -0.01, "r²SCAN": -0.01, "PBEsol": -0.02}, "agreement_of_the_functionals": {"formation_energy": "the same sign in all, with a spread of 0.11 eV, or 4% of its mean size", "shift_of_the_barrier": "within 0.02 eV of zero in all, with a spread of 0.02 eV"}, "relaxed_structure": {"r²SCAN": {"bonds_angstrom": {"O283": {"Ti93": 2.03, "Ti116": 2.22, "Ti130": 2.22, "Ti123": 2.25, "Ti129": 2.25}}, "largest_move_of_a_host_atom_angstrom": {"within 5 Å": 0.09, "beyond": 0.03}, "near_atoms_angstrom": {"O283": [0.0, 0.0, 0.0], "Ti93": [0.02, 0.0, -2.03], "Ti116": [-0.39, 2.14, 0.4], "Ti130": [0.38, -2.14, 0.46], "Ti123": [-2.19, -0.49, 0.16], "Ti129": [2.17, 0.44, 0.39], "O271": [0.25, -1.72, 2.19], "O264": [1.85, 0.32, 2.15], "O164": [-0.65, 1.8, 2.12], "N99": [2.08, 0.42, -1.93], "N103": [0.42, -2.08, -1.94], "N82": [-0.4, 2.08, -1.95], "N89": [-2.07, -0.43, -1.97], "N127": [2.47, -1.66, 0.08], "N112": [-2.48, 1.66, 0.08], "N122": [1.68, 2.49, 0.14], "N105": [-1.66, -2.52, 0.08]}}}, "other_minima_without_the_electronic_search": {"r²SCAN": [{"eV_higher": 0.59, "bonded_to": "four Ti"}, {"eV_higher": 0.71, "bonded_to": "four Ti"}]}, "electrons": {"HSE06": {"oxide_edges_nearest_the_defect_in_the_clean_stack_eV": {"valence": -3.43, "conduction": 1.35}, "bader_charges": {"O283": -1.4, "Ti93": 1.97, "Ti116": 2.15, "Ti130": 2.16, "Ti123": 2.12, "Ti129": 2.15}, "their_changes_from_the_clean_stack": {"Ti93": 0.0, "Ti116": 0.02, "Ti130": 0.02, "Ti123": 0.01, "Ti129": 0.01}, "spin_on_the_near_atoms_muB": 0.0, "shift_of_the_oxide's_bands_eV_by_distance_from_that_interface": {"4 Å": 0.0, "7 Å": -0.01, "10 Å": -0.01, "13 Å": -0.01, "17 Å": -0.01}}, "LAK": {"oxide_edges_nearest_the_defect_in_the_clean_stack_eV": {"valence": -2.74, "conduction": 1.17}, "bader_charges": {"O283": -1.38, "Ti93": 1.99, "Ti116": 2.15, "Ti130": 2.15, "Ti123": 2.12, "Ti129": 2.15}, "their_changes_from_the_clean_stack": {"Ti93": 0.0, "Ti116": 0.01, "Ti130": 0.01, "Ti123": 0.0, "Ti129": 0.01}, "spin_on_the_near_atoms_muB": 0.0, "shift_of_the_oxide's_bands_eV_by_distance_from_that_interface": {"4 Å": -0.01, "7 Å": -0.01, "10 Å": -0.01, "13 Å": -0.02, "17 Å": -0.02}}, "r²SCAN": {"oxide_edges_nearest_the_defect_in_the_clean_stack_eV": {"valence": -2.63, "conduction": 1.09}, "bader_charges": {"O283": -1.36, "Ti93": 1.93, "Ti116": 2.09, "Ti130": 2.09, "Ti123": 2.05, "Ti129": 2.09}, "their_changes_from_the_clean_stack": {"Ti93": 0.0, "Ti116": 0.02, "Ti130": 0.02, "Ti123": 0.01, "Ti129": 0.01}, "spin_on_the_near_atoms_muB": 0.0, "shift_of_the_oxide's_bands_eV_by_distance_from_that_interface": {"4 Å": -0.01, "7 Å": -0.01, "10 Å": -0.02, "13 Å": -0.02, "17 Å": -0.02}}, "PBEsol": {"oxide_edges_nearest_the_defect_in_the_clean_stack_eV": {"valence": -2.3, "conduction": 0.96}, "bader_charges": {"O283": -1.3, "Ti93": 1.82, "Ti116": 1.98, "Ti130": 1.98, "Ti123": 1.95, "Ti129": 1.98}, "their_changes_from_the_clean_stack": {"Ti93": 0.0, "Ti116": 0.02, "Ti130": 0.02, "Ti123": 0.01, "Ti129": 0.01}, "spin_on_the_near_atoms_muB": 0.0, "shift_of_the_oxide's_bands_eV_by_distance_from_that_interface": {"4 Å": -0.01, "7 Å": -0.01, "10 Å": -0.02, "13 Å": -0.02, "17 Å": -0.02}}}, "run_times": ["search of the defect's forms with the learned potential PET-MAD (282 atoms): 176 s on 16 vCPUs (AMD EPYC).", "relaxation with r²SCAN, 4 runs (282 atoms): 140 to 974 s each on 16 vCPUs (AMD EPYC, Intel Xeon).", "single point with r²SCAN, 4 runs (282 atoms): 389 to 926 s each on 32 vCPUs (AMD EPYC, Intel Xeon).", "relaxations with a learned potential, and not DFT (282 atoms): 13 s on one shared H100.", "single point with HSE06, 2 runs (282 atoms): 228 to 252 s each on one H200.", "single point with LAK, 2 runs (282 atoms): 669 to 1,073 s each on 32 vCPUs (AMD EPYC).", "single point with PBEsol, 2 runs (282 atoms): 450 to 716 s each on 32 vCPUs (AMD EPYC)."]}